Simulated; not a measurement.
{"formula": "Li2HgP4O12", "space_group": "P2_1/c", "property": "electric field gradients and quadrupole couplings", "method": {"name": "r²SCAN", "program": "dft", "known_error": "These runs use's own PAW data, which differ from the ground state's."}, "notes": ["The gradients are for atoms at rest. Vzz is the tensor's principal value of largest size. A coupling is the size of eQVzz/h, for the isotope's tabulated quadrupole moment Q (Stone, IAEA, INDC(NDS)-0833, 2021). A site's number counts its element's sites in the structure's order.", "Spin–orbit coupling is left out, which can move the gradients at and beside Hg. In our tests it moved some heavy elements' by next to nothing, and Bi's in Bi₂Se₃ by over half.", "We haven't compared a gradient at Hg with measurement, so the known error doesn't cover it.", "The remaining notes are on the crystal's structure and ground state.", "The gap in r²SCAN is typically 20 to 30% too narrow, by our tests."], "caution": "Some of these results are doubtful; see the notes after them.", "values": {"sites": {"Li1": {"Vzz_1e21_V_per_m2": 0.089, "asymmetry": 1.0, "isotope": "7Li", "quadrupole_coupling_size_MHz": 0.086, "highest_NQR_line_MHz": 0.05}, "Li2": {"Vzz_1e21_V_per_m2": -0.083, "asymmetry": 0.9, "isotope": "7Li", "quadrupole_coupling_size_MHz": 0.08, "highest_NQR_line_MHz": 0.045}, "Hg": {"Vzz_1e21_V_per_m2": -35.3, "asymmetry": 0.64, "Vzz_axis": "towards a neighbouring O", "isotope": "201Hg", "quadrupole_coupling_size_MHz": 330, "highest_NQR_line_MHz": 176}, "P1": {"Vzz_1e21_V_per_m2": -8.74, "asymmetry": 0.51}, "P2": {"Vzz_1e21_V_per_m2": -5.25, "asymmetry": 0.41}, "P3": {"Vzz_1e21_V_per_m2": -8.43, "asymmetry": 0.61}, "P4": {"Vzz_1e21_V_per_m2": -8.45, "asymmetry": 0.52}, "O1": {"Vzz_1e21_V_per_m2": 7.98, "asymmetry": 0.42, "isotope": "17O", "quadrupole_coupling_size_MHz": 4.94, "highest_NQR_line_MHz": 1.44}, "O2": {"Vzz_1e21_V_per_m2": 7.94, "asymmetry": 0.38, "isotope": "17O", "quadrupole_coupling_size_MHz": 4.92, "highest_NQR_line_MHz": 1.44}, "O3": {"Vzz_1e21_V_per_m2": 13.3, "asymmetry": 0.37, "isotope": "17O", "quadrupole_coupling_size_MHz": 8.26, "highest_NQR_line_MHz": 2.41}, "O4": {"Vzz_1e21_V_per_m2": 13.6, "asymmetry": 0.27, "isotope": "17O", "quadrupole_coupling_size_MHz": 8.41, "highest_NQR_line_MHz": 2.49}, "O5": {"Vzz_1e21_V_per_m2": 8.85, "asymmetry": 0.81, "isotope": "17O", "quadrupole_coupling_size_MHz": 5.48, "highest_NQR_line_MHz": 1.49}, "O6": {"Vzz_1e21_V_per_m2": 8.42, "asymmetry": 0.28, "isotope": "17O", "quadrupole_coupling_size_MHz": 5.21, "highest_NQR_line_MHz": 1.54}, "O7": {"Vzz_1e21_V_per_m2": 8.14, "asymmetry": 0.2, "isotope": "17O", "quadrupole_coupling_size_MHz": 5.04, "highest_NQR_line_MHz": 1.5}, "O8": {"Vzz_1e21_V_per_m2": 10.6, "asymmetry": 0.36, "isotope": "17O", "quadrupole_coupling_size_MHz": 6.57, "highest_NQR_line_MHz": 1.92}, "O9": {"Vzz_1e21_V_per_m2": 13.1, "asymmetry": 0.4, "isotope": "17O", "quadrupole_coupling_size_MHz": 8.1, "highest_NQR_line_MHz": 2.36}, "O10": {"Vzz_1e21_V_per_m2": 13.4, "asymmetry": 0.45, "isotope": "17O", "quadrupole_coupling_size_MHz": 8.28, "highest_NQR_line_MHz": 2.39}, "O11": {"Vzz_1e21_V_per_m2": 8.58, "asymmetry": 0.43, "isotope": "17O", "quadrupole_coupling_size_MHz": 5.31, "highest_NQR_line_MHz": 1.54}, "O12": {"Vzz_1e21_V_per_m2": 8.14, "asymmetry": 0.42, "isotope": "17O", "quadrupole_coupling_size_MHz": 5.04, "highest_NQR_line_MHz": 1.46}}}, "structure": {"cell": {"a": 9.475, "b": 10.011, "c": 9.566, "beta": 92.06}, "sites": [["Li", "4e", 0.1095, 0.1782, 0.0014], ["Li", "4e", 0.3921, 0.1779, -0.0018], ["Hg", "4e", 0.253, 0.6877, 0.5144], ["P", "4e", 0.0361, 0.6061, 0.7947], ["P", "4e", 0.2345, 0.5378, 0.2272], ["P", "4e", 0.2696, 0.0971, 0.3009], ["P", "4e", 0.498, 0.5999, 0.8009], ["O", "4e", 0.0292, 0.7276, 0.884], ["O", "4e", 0.0329, 0.6164, 0.6395], ["O", "4e", 0.0883, 0.0063, 0.6589], ["O", "4e", 0.1714, 0.5249, 0.8502], ["O", "4e", 0.24, 0.5151, 0.3833], ["O", "4e", 0.247, 0.2136, 0.3936], ["O", "4e", 0.2573, 0.114, 0.1462], ["O", "4e", 0.2646, 0.6777, 0.1851], ["O", "4e", 0.34, 0.0627, 0.6578], ["O", "4e", 0.4208, 0.0352, 0.3465], ["O", "4e", 0.4646, 0.7111, 0.8976], ["O", "4e", 0.4806, 0.616, 0.6463]], "relaxed_in": "r²SCAN", "starting_structure": "a measured one from the Crystallography Open Database"}, "ground_state": {"method": "r²SCAN", "program": "dft", "energy_above_hull_meV_per_atom": 0, "magnetic_order": "none"}, "notes_on_the_results": {"notes": ["Where the asymmetry is near 1, Vzz's sign and axis say little."]}, "run_times": {"this_property": ["r²SCAN single point with electric field gradients (76 atoms, 54 k-points): 3.5 min on 4 vCPUs (Intel Xeon)."]}}